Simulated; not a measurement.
{"formula": "ZnAlMoO4", "space_group": "Cmcm", "property": "Bader charges", "method": {"name": "r²SCAN+U (U = 2.7 eV on Mo), with Bader's analysis of the density", "program": "our DFT code", "known_error": "In our tests on over 100 crystals, our DFT code's and VASP's mean charges of an element differed by 0.01 e in the median, and by about 0.3 e at most, in perchlorates, where our DFT code's match a calculation with all the electrons."}, "notes": ["A Bader charge is not an oxidation state: in a salt it's usually smaller, and in an alloy it also counts how the atoms share the space.", "Our own script averages the atoms' charges, and gives any maximum of the density on a bond between two like atoms of a non-metal or metalloid to those atoms.", "The remaining notes are on the crystal's structure and ground state.", "The gap in r²SCAN+U may be too narrow, but a U on Mo or W can also open a gap in a crystal that is really a metal.", "r²SCAN+U can choose the wrong magnetic order, or give one to a crystal that really has none."], "caution": "The crystal's structure or ground state is in some doubt; see the notes after the results.", "structure": {"cell": {"a": 5.748, "b": 8.866, "c": 6.188}, "sites": [["Zn", "4c", 0, 0.3367, 0.25], ["Al", "4c", 0, 0.6504, 0.25], ["Mo", "4a", 0, 0, 0], ["O", "8f", 0, 0.2375, 0.5207], ["O", "8g", 0.235, 0.5151, 0.25]], "relaxed_in": "r²SCAN+U (U = 2.7 eV on Mo)", "starting_structure": "a calculated one from the Alexandria database"}, "values": {"mean_charges_e": {"Zn": 1.3, "Al": 2.55, "Mo": 1.99, "O": -1.46}, "mean_basin_volumes_Å3": {"Zn": 10.4, "Al": 3.6, "Mo": 12.3, "O": 13.2}}, "ground_state": {"method": "r²SCAN+U", "program": "our DFT code", "energy_above_hull_meV_per_atom": 88, "magnetic_order": "antiferromagnetic"}, "notes_on_the_results": {"notes": ["The remaining notes are on the crystal's structure and ground state.", "A U works against bonds between atoms of Mo or W, and favours moments in their place. In this crystal, atoms of Mo or W have moments, and their polyhedra share edges or faces. Not all such neighbours really bond. But if these do, their moments, their couplings and the gap may be false, and a form with shorter bonds may be more stable. An oxide may also seem much more stable than it is: of 36 with such moments, the U lowered the energy above the hull in 28, and by over 100 meV per atom in 11."]}, "run_times": {"this_property": ["Our DFT code, r²SCAN+U single point with Bader charges (28 atoms, 120 k-points, spin-polarised): 28 s on 16 vCPUs (AMD EPYC)."]}}